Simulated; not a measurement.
{"property": "how strain changes a hop's barrier", "host": "fcc Pt", "formula": "Pt", "defect": "an interstitial N", "symbol": "N_i", "method": "Plane-wave PAW DFT, in a supercell of 108 sites with 4×4×4 k-points, Methfessel–Paxton smearing of 0.2 eV and the defect's own symmetry, at 0 K and without vibrations, dispersion or spin–orbit coupling. The starts are the lowest form and the highest saddle of the lowest path for long-range travel that a search with elastic bands had found in r²SCAN, without strain and with an older build. PBEsol relaxed the atoms to 0.005 eV/Å without strain, and to 0.01 at each strain of the series. The saddle, to twice those forces, came from a minimum-mode search on 2×2×2 k-points that tested its curvature and order once but not its ends, and was mostly followed by relaxations across that mode and our own Newton steps along it. r²SCAN and RPBE each moved the atoms again, without strain. Each method has its own lattice and elastic constants, and its cutoff's middle is 510 eV in PBEsol, 570 eV in r²SCAN and 510 eV in RPBE. Each relaxed cell was searched for lower electronic states of that symmetry. A strained one starts from the unstrained structure and magnetic order, so another form may come lower under strain. Dipoles come from the stress less the perfect supercell's, averaged over the defect's own symmetry.", "known_error": "This kind missed its check against measurements. The main methods missed five measured migration volumes, all small and four of them in metals, by 93% of their mean size on average, and one in its sign. PBEsol came within 15% on average of ten activation volumes of diffusion in Cu, Ag, Au and Al, but those are mostly the vacancy's formation. Five interstitials' anisotropies at rest in bcc metals came within 4% on average, though four were measured only as one range. No compound or saddle's anisotropy was checked. The k-mesh suits the barrier and the migration volume, in which its error mostly cancels, but is coarse for each state's own relaxation volume and dipole. ", "definitions": "Strain and stress are positive in tension. The conventional cell's a lies along x and its b in the plane of x and y, and tensors are listed as xx, yy, zz, yz, xz and xy. The elastic dipole is minus the formation energy's slope in the strain, with the atoms' chemical potentials fixed. The relaxation volume is that energy's slope in the pressure, where 1 Å³ is 6.24 meV/GPa. It's the crystal's change of volume at a fixed number of sites. An atom's listed neighbours are only its nearest, and may leave out bonds that are over about a tenth longer. The barrier is the saddle's energy over the lowest form's, which needn't lie beside it, and leaves out the defect's formation. The migration dipole is the saddle's less the mean over the lowest form's orientations, and a positive migration volume means that pressure raises the barrier. Under biaxial strain the crystal is a film on the named plane with a free face, and under uniaxial stress a bar along the named direction with free sides, both by linear elasticity. Slopes are for the printed orientation under each equivalent plane or direction. The series takes at each sign the one that lowers the energy most, as if the defect could turn, and does so for the form and the saddle separately, so it gives the easiest copy of this hop, which needn't be enough for long-range travel. The barrier's slopes hold only while a strain splits the lowest form's orientations by less than kT.", "notes": ["r²SCAN has no value for the lowest form, since the perfect supercell fell into another electronic state.", "r²SCAN has no value for the saddle, since the perfect supercell fell into another electronic state."], "host_crystal": {"space_group": "Fm-3m", "a_b_c_Å": {"PBEsol": [3.918, 3.918, 3.918], "r²SCAN": [3.94, 3.94, 3.94], "RPBE": [3.992, 3.992, 3.992]}, "volume_per_atom_Å3": {"PBEsol": 15.03, "r²SCAN": 15.29, "RPBE": 15.91}, "bulk_modulus_GPa": {"PBEsol": 288, "r²SCAN": 272, "RPBE": 230}, "elastic_constants_in_PBEsol_GPa": {"C11": 359, "C12": 253, "C44": 76}}, "lowest_form": {"structure_in_PBEsol": {"point_group_within_0.04_Å": "-43m", "in_words": "One N lies between the sites, with 4 Pt at 1.91 Å.", "nearest_atoms_Å": ["N 0.00 0.00 0.00", "Pt -1.10 1.10 1.10", "Pt -1.10 -1.10 -1.10", "Pt 1.10 1.10 -1.10", "Pt 1.10 -1.10 1.10"]}, "Bader_charges_and_volumes_in_PBEsol": "N -0.68 e and 6.9 Å³", "elastic_dipole_eV": {"PBEsol": [19.4, 19.4, 19.4, 0.0, 0.0, 0.0], "RPBE": [16.8, 16.8, 16.8, 0.0, 0.0, 0.0]}, "relaxation_volume_Å3": {"PBEsol": 10.8, "RPBE": 11.7}}, "saddle": {"structure_in_PBEsol": {"point_group_within_0.04_Å": "m", "in_words": "One N lies between the sites, with 3 Pt at 1.87 to 1.92 Å, 1 Pt at 2.25 Å and 1 Pt at 2.54 Å. The host's other largest moves are Pt by 0.35 Å and Pt by 0.35 Å.", "nearest_atoms_Å": ["N 0.00 0.00 0.00", "Pt -1.68 0.71 0.41", "Pt 0.71 -1.68 0.41", "Pt 0.73 0.73 -1.61", "Pt 0.60 0.60 2.08", "Pt -1.38 -1.38 -1.62"]}, "Bader_charges_and_volumes_in_PBEsol": "N -0.67 e and 6.9 Å³", "elastic_dipole_eV": {"PBEsol": [25.1, 25.1, 15.9, -2.4, -2.4, -2.6], "RPBE": [22.4, 22.4, 14.2, -1.8, -1.8, -1.7]}, "relaxation_volume_Å3": {"PBEsol": 12.2, "RPBE": 13.7}}, "hop": {"largest_moves_between_its_ends": "N by (1.0, 0.6, 1.0) Å", "barrier_eV": {"PBEsol": 1.78, "RPBE": 1.62}, "migration_dipole_eV": {"PBEsol": [5.7, 5.7, -3.4, -2.4, -2.4, -2.6], "RPBE": [5.7, 5.7, -2.6, -1.8, -1.8, -1.7]}, "migration_volume_Å3": {"PBEsol": 1.5, "RPBE": 2.0}, "slopes_of_the_barrier": {"meV_per_%_of_biaxial_strain": {"(1 1 1)": {"PBEsol": -129, "RPBE": -102}, "(1 -1 -1), (1 -1 1)": {"PBEsol": 18, "RPBE": 4}, "(1 1 -1)": {"PBEsol": 10, "RPBE": 8}}, "meV_per_%_of_strain_under_uniaxial_stress": {"[1 0 0], [0 1 0]": {"PBEsol": -48, "RPBE": -44}, "[0 0 1]": {"PBEsol": 81, "RPBE": 73}}}, "classical_rates_with_an_assumed_prefactor_of_1e13_per_s": {"at_400_°C": {"log10_of_hops_per_s": {"PBEsol": -0.4, "RPBE": 0.9}, "factor_at_1_GPa_of_pressure": {"PBEsol": 0.85, "RPBE": 0.8}, "range_of_the_methods_in_decades": 1.2}}}, "agreement_of_the_methods": "Each of the defect's volumes and slopes has 2 methods. Of the 8 that aren't close to zero, they agree on every sign, and their range is a median 16% of the largest size.", "series_in_PBEsol": {"hydrostatic_pressure": {"volume_change_%": [-1.5, 0.0, 1.5], "pressure_GPa": [4.51, 0.0, -4.14], "lowest_form": {"mean_distance_from_N_to_its_4_nearest_Pt_Å": [1.905, 1.912, 1.919]}, "saddle": {"mean_distance_from_N_to_its_3_nearest_Pt_Å": [1.881, 1.887, 1.893]}, "barrier_eV": [1.823, 1.784, 1.743]}, "biaxial_strain_on_(1 1 1)_unless_another_is_named": {"strain_%": [-2.0, -1.0, 0.0, 1.0, 2.0], "stress_GPa": [-8.06, -3.65, 0.0, 3.17, 6.1], "volume_change_per_unit_strain": 0.78, "lowest_form": {"mean_distance_from_N_to_its_4_nearest_Pt_Å": [1.906, 1.909, 1.912, 1.916, 1.92]}, "saddle": {"plane": ["(1 -1 -1)", "(1 -1 -1)", null, "(1 1 1)", "(1 1 1)"], "mean_distance_from_N_to_its_3_nearest_Pt_Å": [1.894, 1.889, 1.887, 1.902, 1.917]}, "barrier_eV": [1.607, 1.732, 1.784, 1.653, 1.514]}, "uniaxial_stress_along_[1 0 0]_unless_another_is_named": {"strain_%": [-1.0, 0.0, 1.0], "stress_GPa": [-1.44, 0.0, 1.56], "volume_change_per_unit_strain": 0.17, "lowest_form": {"mean_distance_from_N_to_its_4_nearest_Pt_Å": [1.911, 1.912, 1.913]}, "saddle": {"direction": ["[0 0 1]", null, "[1 0 0]"], "mean_distance_from_N_to_its_3_nearest_Pt_Å": [1.887, 1.887, 1.888]}, "barrier_eV": [1.703, 1.784, 1.733]}}, "run_times": ["PBEsol relaxation and search for lower states of the perfect supercell, in the DFT code (108 atoms): 168 s on 32 vCPUs (AMD EPYC).", "PBEsol relaxation and search for lower states, in the DFT code (109 atoms): 459 s on 32 vCPUs (AMD EPYC 9755).", "PBEsol relaxations and searches for lower states under strain of the perfect supercell, in the DFT code, 5 runs (108 atoms): 236 to 666 s each on 32 vCPUs (Intel Xeon).", "PBEsol relaxations and searches for lower states under strain, in the DFT code, 3 runs (109 atoms): 402 to 1,827 s each on 32 vCPUs (AMD EPYC, Intel Xeon).", "PBEsol saddle search, in the DFT code (109 atoms): 1,310 s on 32 vCPUs (AMD EPYC 9755).", "PBEsol saddle search and search for lower states, in the DFT code (109 atoms): 735 s on 32 vCPUs (AMD EPYC).", "PBEsol saddle searches and searches for lower states under strain, in the DFT code, 3 runs (109 atoms): 1,380 to 4,276 s each on 32 vCPUs (Intel Xeon).", "PBEsol saddle searches and searches for lower states under strain, in the DFT code, in which at least one calculation stopped for want of memory, 2 runs (109 atoms): 1,071 to 2,613 s each on 32 vCPUs (Intel Xeon).", "r²SCAN relaxation and search for lower states of the perfect supercell, in the DFT code (108 atoms): 297 s on 32 vCPUs (AMD EPYC).", "r²SCAN relaxation and search for lower states, in the DFT code (109 atoms): 1,154 s on 32 vCPUs (Intel Xeon).", "r²SCAN saddle search and search for lower states, in the DFT code, in which at least one calculation stopped for want of memory (109 atoms): 7,905 s on 32 vCPUs (Intel Xeon).", "r²SCAN saddle search and search for lower states, in the DFT code (109 atoms): 6,206 s on 32 vCPUs (Intel Xeon).", "RPBE relaxation and search for lower states of the perfect supercell, in the DFT code (108 atoms): 135 s on 32 vCPUs (Intel Xeon).", "RPBE relaxation and search for lower states, in the DFT code (109 atoms): 1,594 s on 32 vCPUs (Intel Xeon).", "RPBE saddle search and search for lower states, in the DFT code (109 atoms): 2,273 s on 32 vCPUs (Intel Xeon)."]}